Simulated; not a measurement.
{"formula": "CaMg14Ga", "space_group": "Amm2", "property": "Bader charges", "method": {"name": "r²SCAN, with Bader's analysis of an all-electron density by linearised augmented plane waves (LAPW), on the structure that was relaxed by PAW", "program": "The DFT code, after a first analysis in the DFT code", "known_error": "LAPW is used since a first analysis by PAW showed a very flat density between the atoms. There a small change of the density can create, remove or multiply the electrons outside the atoms, and the DFT code warns that even a small error or strain can change an atom's charge by over 1 e. We give no figure for LAPW's own error, and these values are for one functional, one volume and one k-mesh, and for its default basis. A larger basis can still change or remove a faint maximum."}, "notes": ["Sites are numbered by element in the order of the structure's list, and are given only where an element's atoms differ by 0.05 e or more.", "A Bader charge is not an oxidation state: in a salt it's usually smaller, and in an alloy it also counts how the atoms share the space.", "Our own script averages the atoms' charges, and gives any maximum of the density on a bond between two like atoms of a non-metal or metalloid to those atoms.", "Electrons between the atoms, as in an electride, count as an atom's unless the density has a maximum there."], "caution": "The crystal's structure or ground state is in some doubt; see the notes after the results.", "values": {"mean_charges_e": {"Ca": 1.18, "Mg": 0.12, "Ga": -2.4}, "charges_of_unlike_sites_e": {"Mg1": -0.39, "Mg2": 0.37, "Mg3": 0.76, "Mg4": -0.34, "Mg5": 0.22, "Mg6": -0.02, "Mg7": 0.1}, "mean_basin_volumes_Å3": {"Ca": 15.4, "Mg": 21.8, "Ga": 44.0}, "electrons_outside_the_atoms_per_formula_unit": 0.4}, "structure": {"cell": {"a": 10.323, "b": 6.309, "c": 11.297}, "sites": [["Ca", "2a", 0, 0, 0], ["Mg", "2b", 0.5, 0, 0.0091], ["Mg", "2b", 0.5, 0, 0.5069], ["Mg", "4c", 0.2349, 0, 0.3498], ["Mg", "4c", 0.2598, 0, 0.8413], ["Mg", "4d", 0, 0.2432, 0.7497], ["Mg", "4e", 0.5, 0.2452, 0.259], ["Mg", "8f", 0.254, 0.2482, 0.596], ["Ga", "2a", 0, 0, 0.5203]], "relaxed_in": "r²SCAN", "starting_structure": "a calculated one from the Alexandria database"}, "ground_state": {"method": "r²SCAN", "program": "dft", "energy_above_hull_meV_per_atom": 59, "magnetic_order": "none"}, "notes_on_the_results": {"notes": ["The density has maxima away from the nuclei, whose 0.40 electrons per formula unit belong to no atom.", "The cell's one such maximum is faint: on the way to a nearby nucleus the density falls by only 0.46%. The charges of a formula unit's atoms add up to the electrons outside the atoms, and so depend on it too.", "Without the faint maxima, the charge of one of Mg's sites would be about 0.20 e lower, by a rough estimate that shares each maximum equally among its nearest atoms.", "A run by PAW on the same build, with a cutoff of 700 eV, has 0.39 electrons per formula unit outside the atoms, and the same charges within 0.02 e.", "The remaining notes are on the crystal's structure and ground state.", "Learned potentials relaxed some other structures of this formula and put them higher, and DFT didn't calculate them, so one may still be lower."]}, "run_times": {"this_property": ["r²SCAN single point with Bader charges (16 atoms, 648 k-points): 56 s on 16 vCPUs (AMD EPYC).", "r²SCAN all-electron LAPW single point with Bader charges (16 atoms, 648 k-points): 8.0 min on 4 vCPUs (Intel Xeon).", "r²SCAN single point with Bader charges (16 atoms, 648 k-points, 700 eV cutoff): 90 s on 4 vCPUs (Intel Xeon).", "Together these used 53 vCPU-minutes."]}}